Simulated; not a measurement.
{"formula": "Ba(IO3)2·H2O", "space_group": "C2/c", "property": "relaxed structure and ground state", "method": {"name": "BEEF-vdW", "program": "VASP 6.6.1", "in_general": "The crystal is relaxed with density functional theory in VASP, a plane-wave PAW code, using BEEF-vdW, a nonlocal van der Waals functional that was trained on molecules, solids and surfaces, with spin. DFT starts from a learned potential's guess (PET-MAD or PET-OMat) where that lies near the starting structure, and from the starting structure too where the guess goes far. A few collinear magnetic orders are tried wherever a moment survives, and the relaxation keeps the starting symmetry unless such an order lowers it. All this is at 0 K, for perfectly ordered crystals, without zero-point energy, spin–orbit coupling or a Hubbard U. VASP gives the energies, forces and stresses, and our own optimiser moves the atoms and the cell, with the stress corrected for the finite cutoff."}, "structure": {"cell": {"a": 13.803, "b": 8.314, "c": 9.277, "beta": 132.13}, "sites": [["Ba", "4e", 0, 0.1494, 0.25], ["H", "8f", 0.0307, 0.2498, 0.8586], ["I", "8f", 0.1854, 0.4716, 0.6955], ["O", "4e", 0, 0.8184, 0.25], ["O", "8f", 0.0867, 0.3435, 0.0912], ["O", "8f", 0.1506, 0.0533, 0.6324], ["O", "8f", 0.1816, 0.4109, 0.5025]], "relaxed_in": "BEEF-vdW", "starting_structure": "a measured one from the Crystallography Open Database", "before_relaxation": {"space_group": "C2/c", "cell": {"a": 13.169, "b": 7.987, "c": 9.048, "beta": 131.23}, "sites": [["Ba", "4e", 0, 0.1412, 0.25], ["H", "8f", 0.0321, 0.26, 0.8604], ["I", "8f", 0.1882, 0.4663, 0.6974], ["O", "4e", 0, 0.8015, 0.25], ["O", "8f", 0.0892, 0.343, 0.0969], ["O", "8f", 0.145, 0.0503, 0.6326], ["O", "8f", 0.1864, 0.4098, 0.5028]]}}, "values": {"volume_Å3_per_atom": 16.45, "density_g_per_cm3": 4.25, "formation_energy_eV_per_atom": -1.059, "band_gap_eV": 3.91, "least_direct_gap_eV": 3.98, "magnetic_order": "none"}, "measured": ["Measured at an unlisted temperature: a = 13.169 Å, b = 7.987 Å, c = 9.048 Å and β = 131.23° (Kellersohn et al., Acta Crystallographica B, 1992; COD 2100756). The relaxed volume is 10.3% larger. In the measured cell, the relaxed fractional coordinates put every atom within 0.14 Å of its measured place."], "notes_on_the_results": {"notes": ["Relaxed Ba(IO₃)₂·H₂O: space group C2/c, 24 atoms in the primitive cell, 16.45 Å³ per atom, 4.25 g/cm³", "Neighbours: Ba has 11 O (7 at 2.75 to 2.94 and 4 at 3.36 to 3.38 Å). H has 1 O at 0.97 Å, and faces 1 O at 1.90 Å (O–H···O 168°). I has 3 O (1 at 1.81, 1 at 1.83 and 1 at 1.84 Å) [IO₃ trigonal pyramid]. O1 has 2 H at 0.97 Å (109° apart) and 1 Ba at 2.75 Å. O2 has 1 I at 1.84 Å and 1 Ba at 2.93 Å. O3 and O4 have 1 I at 1.81 to 1.83 Å and 2 Ba (1 at 2.77 to 2.94 and 1 at 3.36 to 3.38 Å).", "Formation energy: −1.059 eV per atom, from bcc Ba (space group Im-3m), H₂ molecules, solid I₂ (space group Cmce) and O₂ molecules.", "Magnetism: no moments survive from a start with parallel spins.", "Band gap (BEEF-vdW): 3.91 eV, indirect, from a point near k = (0.07, 0.2, 0) to the zone-boundary point k = (0.5, 0.5, 0). The least direct gap is 3.98 eV, at a point near k = (0.35, 0.46, 0.03). Here k is in the reciprocal axes of the conventional cell."]}, "run_times": {"this_calculation": ["VASP, BEEF-vdW single point, 2 runs (24 atoms): 1.9 min (16 k-points, spin-polarised, light settings) and 5.2 min (60 k-points) on 32 vCPUs (AMD EPYC).", "The learned potential PET-OMat, finite-difference Hessian to precondition DFT's relaxation (24 atoms): 10 s on 4 vCPUs (Intel Xeon).", "VASP, BEEF-vdW relaxation (24 atoms, 16 k-points, 5 steps): 4.5 min on 32 vCPUs (AMD EPYC).", "VASP, BEEF-vdW single point with band energies (24 atoms, 3×3×3 k-mesh, bands at 127 k-points): 11 min on 32 vCPUs (AMD EPYC).", "Together these used 12 vCPU-hours."]}}